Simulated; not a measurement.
{"formula": "C20H22N2NiO10S2", "space_group": "P-1", "property": "Bader charges", "method": {"name": "r²SCAN+rVV10, with Bader's analysis of the density", "program": "our DFT code", "known_error": "In our tests on over 100 crystals, our DFT code's and VASP's mean charges of an element differed by 0.01 e in the median, and by about 0.3 e at most, in perchlorates, where our DFT code's match a calculation with all the electrons."}, "notes": ["Sites are numbered by element in the order of the structure's list, and are given only where an element's atoms differ by 0.05 e or more.", "A Bader charge is not an oxidation state: in a salt it's usually smaller, and in an alloy it also counts how the atoms share the space.", "Our own script averages the atoms' charges, and gives any maximum of the density on a bond between two like atoms of a non-metal or metalloid to those atoms.", "The remaining notes are on the crystal's structure and ground state.", "Without a U, the gap in r²SCAN+rVV10 of a compound with moments on an open d shell can be several times too narrow.", "r²SCAN+rVV10 can choose the wrong magnetic order, or give one to a crystal that really has none."], "caution": "The crystal's structure or ground state is in some doubt; see the notes after the results.", "values": {"mean_charges_e": {"N": -1.33, "H": 0.29, "Ni": 1.32, "C": 0.08, "O": -1.34, "S": 3.38}, "charges_of_unlike_sites_e": {"H1": 0.09, "H2": 0.08, "H3": 0.09, "H4": 0.11, "H5": 0.64, "H6": 0.62, "H7": 0.64, "H8": 0.63, "H9": 0.08, "H10": 0.11, "H11": 0.09, "C1": 0.0, "C2": 0.54, "C3": -0.01, "C4": 0.0, "C5": 0.53, "C6": -0.21, "C7": -0.02, "C8": -0.01, "C9": -0.02, "C10": -0.01, "O1": -1.23, "O2": -1.25, "O3": -1.41, "O4": -1.42, "O5": -1.41}, "mean_basin_volumes_Å3": {"N": 12.1, "H": 4.7, "Ni": 8.9, "C": 10.4, "O": 17.6, "S": 5.1}}, "structure": {"cell": {"a": 8.264, "b": 8.543, "c": 9.072, "alpha": 101.6, "beta": 90.37, "gamma": 117.93}, "sites": [["N", "2i", 0.0077, 0.8222, 0.8174], ["H", "2i", 0.068, 0.066, 0.3331], ["H", "2i", 0.0712, 0.2798, 0.5608], ["H", "2i", 0.0841, 0.4653, 0.7377], ["H", "2i", 0.0847, 0.6914, 0.9493], ["H", "2i", 0.202, 0.333, 0.9449], ["H", "2i", 0.2502, 0.1877, 0.8564], ["H", "2i", 0.2516, 0.952, 0.1369], ["H", "2i", 0.3369, 0.0735, 0.0198], ["H", "2i", 0.3954, 0.8563, 0.4716], ["H", "2i", 0.4593, 0.4275, 0.1852], ["H", "2i", 0.468, 0.7738, 0.7], ["Ni", "1a", 0, 0, 0], ["C", "2i", 0.0038, 0.5685, 0.5659], ["C", "2i", 0.0337, 0.1717, 0.3236], ["C", "2i", 0.0359, 0.2933, 0.4506], ["C", "2i", 0.0504, 0.566, 0.7134], ["C", "2i", 0.0506, 0.6933, 0.8343], ["C", "2i", 0.4268, 0.6473, 0.3165], ["C", "2i", 0.429, 0.7466, 0.4617], ["C", "2i", 0.4614, 0.5027, 0.2974], ["C", "2i", 0.4666, 0.699, 0.588], ["C", "2i", 0.4986, 0.4501, 0.4262], ["O", "2i", 0.1459, 0.2072, 0.8851], ["O", "2i", 0.2521, 0.0515, 0.0974], ["O", "2i", 0.2454, 0.7752, 0.1947], ["O", "2i", 0.3307, 0.5711, 0.0247], ["O", "2i", 0.4347, 0.1219, 0.8509], ["S", "2i", 0.3864, 0.7206, 0.1581]], "relaxed_in": "r²SCAN+rVV10", "starting_structure": "a measured one from the Crystallography Open Database"}, "ground_state": {"method": "r²SCAN+rVV10", "program": "our DFT code", "energy_above_hull_meV_per_atom": 185, "magnetic_order": "ferromagnetic", "kind_of_order_is_decided_in_this_method": false}, "notes_on_the_results": {"notes": ["The basins leave out 4% of the cell, where the density is under 0.001 electrons per bohr³.", "The remaining notes are on the crystal's structure and ground state.", "Its volume ends 5% smaller than in the measured structure from which it began. The calculation leaves out thermal and zero-point expansion.", "The magnetic order is undecided, since the lowest states are too close to rank with confidence. The spins lie 8.3 Å or more apart and hardly couple, so they would be paramagnetic at all but the lowest temperatures."]}, "run_times": {"this_property": ["Our DFT code, r²SCAN+rVV10 single point with Bader charges (57 atoms, 80 k-points, spin-polarised): 2.2 min on 16 vCPUs (AMD EPYC)."]}}